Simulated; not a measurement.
{"formula": "MgGaAlTe4", "space_group": "I-4", "property": "lattice thermal conductivity", "of": {"temperature_K": 300}, "method": {"name": "the phonons' Boltzmann equation with three-phonon, four-phonon and isotope scattering, and wave-like tunnelling between branches, on forces from r²SCAN+rVV10", "program": "The DFT code, phono3py 4.13 and FourPhonon 1.3, with our own scripts for the force constants", "known_error": "In our test of r²SCAN near 300 K on 44 crystals that are bonded in three dimensions, it lay typically 13% above single crystals' measured values and 50% above polycrystals', and one in ten was off by a factor of 2."}, "notes": ["Ga and Al are ordered here on sites with like surroundings, over which a real sample may mix them at random. The conductivity is the ordered model's. Scattering by disorder is left out, so the disordered alloy's may be several times lower, above all where it mixes unlike masses.", "The conductivity is a mean over directions, for the perfect lattice as it is at 0 K, whether or not that survives to this temperature.", "The force constants were fitted to the forces in 206 randomly displaced supercells, with Born charges found by perturbation theory with r²SCAN.", "The strongest bonds set the cubic forces' share, which says little of a loosely held atom.", "The carriers' medians are weighted by the heat that each mode carries, and that of the free path needn't be the product of the other two. These medians follow whichever modes still carry the heat, so more scattering can raise them.", "Branches are counted from the lowest at each wavevector.", "The phonons' mesh has 1,694 wavevectors, and a listed mode's share of the heat is that of all its equivalent wavevectors together. The modes nearest Γ also stand for the longer waves that the mesh misses, so their shares, and those of the lowest frequencies, depend on the mesh.", "Tunnelling between branches is in the conductivity, and is left out of the shares of the heat and of the medians.", "The grains' walls are taken to scatter every phonon. The values by axis within one grain include tunnelling.", "Wavevectors q are in the reciprocal axes of the conventional cell.", "The values leave out spin–orbit coupling.", "The remaining notes are on the crystal's structure and ground state.", "The gap in r²SCAN+rVV10 is typically 20 to 30% too narrow, by our tests.", "With spin–orbit coupling a gap in r²SCAN+rVV10 is usually too narrow, so it needn't be nearer the real one than the gap without."], "structure": {"cell": {"a": 6.186, "c": 11.712}, "sites": [["Mg", "2a", 0, 0, 0], ["Ga", "2b", 0, 0, 0.5], ["Al", "2c", 0, 0.5, 0.25], ["Te", "8g", 0.2284, 0.2477, 0.637]], "relaxed_in": "r²SCAN+rVV10", "starting_structure": "a calculated one, made by putting other elements into a structure from the Materials Project or the Crystallography Open Database and relaxing it with the learned potential PET-OMat"}, "values": {"conductivity_W_per_m_K": 4.8, "conductivity_by_axis_W_per_m_K": {"a": 4.3, "b": 4.3, "c": 5.7}, "isotopically_pure_conductivity_W_per_m_K": 4.9, "conductivity_in_100_nm_grains_W_per_m_K": 2.7, "conductivity_by_axis_within_one_100_nm_grain_W_per_m_K": {"a": 2.4, "b": 2.4, "c": 3.2}, "frequency_below_which_heat_is_carried_in_100_nm_grains_cm-1": {"50%": 40, "90%": 77}, "percent_of_heat_by_the_lowest_three_branches_in_100_nm_grains": 70, "lattice_thermal_diffusivity_mm2_per_s": 3.9, "isochoric_heat_capacity_MJ_per_m3_K": 1.22, "heat_carriers": {"median_free_path_nm": 84, "median_speed_km_per_s": 1.8, "median_lifetime_ps": 42, "percent_of_heat_capacity_that_carries_half_the_heat": 1.6}, "frequency_below_which_heat_is_carried_cm-1": {"50%": 33, "90%": 70}, "percent_of_heat_by_frequency_cm-1": {"0 to 10": 5, "10 to 20": 17, "20 to 30": 23, "30 to 40": 22, "40 to 50": 12, "50 to 60": 6, "60 to 70": 6, "70 to 80": 5, "over 80": 5}, "percent_of_heat_by_branch": {"1": 33, "2": 27, "3": 21, "4": 2, "5": 2, "6": 3, "7 to 21": 11}, "modes_that_carry_the_most_heat": [{"branch": 3, "at": "q = (1/11, 0, 1/7)", "equivalent_wavevectors": 8, "frequency_cm-1": 23, "speed_km_per_s": 3.4, "lifetime_ps": 68, "percent_of_heat": 2.4}, {"branch": 3, "at": "q = (1/11, 0, 0)", "equivalent_wavevectors": 4, "frequency_cm-1": 15, "speed_km_per_s": 3.1, "lifetime_ps": 130, "percent_of_heat": 2.3}, {"branch": 1, "at": "q = (1/11, 0, 0)", "equivalent_wavevectors": 4, "frequency_cm-1": 10, "speed_km_per_s": 2.0, "lifetime_ps": 280, "percent_of_heat": 2.1}, {"branch": 2, "at": "q = (1/11, 0, 0)", "equivalent_wavevectors": 4, "frequency_cm-1": 11, "speed_km_per_s": 2.3, "lifetime_ps": 180, "percent_of_heat": 1.7}, {"branch": 1, "at": "q = (1/11, 0, 1/7)", "equivalent_wavevectors": 8, "frequency_cm-1": 9, "speed_km_per_s": 1.5, "lifetime_ps": 240, "percent_of_heat": 1.7}, {"branch": 2, "at": "q = (1/11, 0, 1/7)", "equivalent_wavevectors": 8, "frequency_cm-1": 15, "speed_km_per_s": 2.3, "lifetime_ps": 110, "percent_of_heat": 1.7}, {"branch": 1, "at": "q = (1/11, 1/11, 1/7)", "equivalent_wavevectors": 8, "frequency_cm-1": 13, "speed_km_per_s": 2.0, "lifetime_ps": 140, "percent_of_heat": 1.6}, {"branch": 3, "at": "q = (1/11, 1/11, 1/7)", "equivalent_wavevectors": 8, "frequency_cm-1": 30, "speed_km_per_s": 3.4, "lifetime_ps": 49, "percent_of_heat": 1.5}], "heat_capacity_weighted_anharmonic_linewidth_percent_of_frequency": 0.88, "cubic_forces_at_classical_thermal_displacements_percent_of_harmonic": 19, "four_phonon_percent_of_heat_carrying_phonons_scattering": 8, "tunnelling_percent_of_conductivity": 1}, "ground_state": {"method": "r²SCAN+rVV10", "program": "dft", "energy_above_hull_meV_per_atom": 0, "magnetic_order": "none"}, "notes_on_the_results": {"notes": ["The conductivity would be 10% higher without four-phonon scattering, and 2% lower in the relaxation-time approximation.", "Our own correction for the longest sound waves, which phono3py's mesh samples poorly, gives 8% of the conductivity.", "By the fitted force constants, the lowest optical mode at Γ is 60 cm⁻¹, moving the atoms mostly perpendicular to c, with 87% of its kinetic energy on Te; and the lowest mode of the waves that double the cell, at q = (1/2, 1/2, 0), is 37 cm⁻¹, with 80% of its kinetic energy on Te and 11% on Ga. Under 40 cm⁻¹ the fit can be off by tens of cm⁻¹, and can hide a weak instability. A mode can be low because its atoms are heavy, so these shares needn't show which atom is held most loosely.", "A separate calculation of its harmonic spectrum, by frozen waves, found no imaginary mode at its own wavevectors."]}, "run_times": {"this_property": ["Drawing of randomly displaced supercells: 2 s on 4 vCPUs (AMD EPYC).", "r²SCAN+rVV10 single point, 156 runs: from 7 s (35 atoms, 6 k-points) to 30 s (28 atoms, 2×2×2 k-mesh) on 16 vCPUs, summing to 27 min.", "r²SCAN+rVV10 single point, 54 runs (21 atoms): from 13 s (9 k-points) to 25 s (12 k-points) on 4 vCPUs (AMD EPYC), summing to 17 min.", "r²SCAN DFPT permittivity and Born charges with their ground state (7 atoms, 75 k-points, further k-points of its own for the field's response): 19 s on 16 vCPUs (AMD EPYC).", "phono3py and FourPhonon, phonon Boltzmann transport with three-phonon scattering and randomly sampled four-phonon processes, after a fit of force constants to given forces (7 atoms, 1,694 three-phonon q-points): 3.8 min on 16 vCPUs (Intel Xeon).", "Together these used 9.5 vCPU-hours."]}}